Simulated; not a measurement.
{"formula": "MgGa2S4", "space_group": "C2/c", "property": "the electronic and static permittivities, Born charges and optical vibrations at Γ", "method": {"name": "the dielectric response, starting from the crystal as relaxed in B3LYP", "program": "our DFT code", "run_in": "B3LYP", "by_quantity": ["birefringence: B3LYP, of the electrons alone, at long wavelengths; in size", "refractive index: B3LYP, of the electrons alone, at long wavelengths"], "in_general": "Perturbation theory gives the electronic permittivity and, except in most magnets, the Born charges. Where it can't take the ground state's functional, another stands in. Harmonic vibrations give the ions' part. Against measurements, r²SCAN's electronic permittivity was typically 5% off (HSE06's 2%), at worst 31% high or 66% low, and the top frequency 3%. Across 120 crystals, r²SCAN's static permittivity was typically 4% off below 20, and 21% above. Our DFT code gives the electrons' response and force constants. A repeat uses VASP. Our own scripts take slopes where runs give only forces or Berry phases, impose symmetry and sum rules, find the modes, and apply Gonze and Lee's formulas.", "caveats": ["Our DFT code calculated the response to a field and the vibrations at Γ by perturbation theory in B3LYP, for the relaxed crystal. The force constants come from a coarser k-mesh than usual, and are corrected by the change that r²SCAN shows between the two. The field's k-mesh was a little too coarse. So the response is corrected by two thirds of the change that r²SCAN shows from that mesh to a converged one, since HSE06's electronic permittivity changed by about that share in our tests.", "Those differ slightly, which adds to the error of any difference between the runs, and can by itself fail a check."]}, "structure": {"cell": {"a": 13.124, "b": 22.979, "c": 6.508, "beta": 108.2}, "sites": [["Mg", "4e", 0, 0.0447, 0.25], ["Mg", "4e", 0, 0.22, 0.25], ["Mg", "4e", 0, 0.8709, 0.25], ["Ga", "8f", 0.1869, 0.2994, 0.8553], ["Ga", "8f", 0.2149, 0.3741, 0.3884], ["Ga", "8f", 0.22, 0.4596, 0.8903], ["S", "8f", 0.103, 0.044, 0.98], ["S", "8f", 0.1053, 0.1338, 0.4807], ["S", "8f", 0.1181, 0.3038, 0.4925], ["S", "8f", 0.1292, 0.2179, 0.9987], ["S", "8f", 0.1366, 0.3823, 0.0093], ["S", "8f", 0.1464, 0.4593, 0.5095]], "relaxed_in": "B3LYP", "starting_structure": "a calculated one from the Materials Project"}, "values": {"electronic_permittivity": 4.92, "static_permittivity": 9.7, "refractive_index": 2.219, "birefringence": 0.1, "lowest_optical_vibration_at_Γ_in_cm⁻¹": 57, "highest_vibration_at_Γ_without_the_longitudinal_shift_in_cm⁻¹": 436, "highest_vibration_at_Γ_with_the_longitudinal_shift_in_cm⁻¹": 436}, "notes_on_the_results": {"notes": ["Our DFT code calculated the response to a field and the vibrations at Γ by perturbation theory in B3LYP, for the relaxed crystal. The force constants come from a coarser k-mesh than usual, and are corrected by the change that r²SCAN shows between the two. The field's k-mesh was a little too coarse. So the response is corrected by two thirds of the change that r²SCAN shows from that mesh to a converged one, since HSE06's electronic permittivity changed by about that share in our tests. Uncorrected, its mean is 4.84.", "Electronic permittivity ε∞, with the ions held: 4.99 along b, and from 4.67 to 5.11 in the plane of a and c, with a mean of 4.92. Well below the gap and above the vibrations, the mean gives a refractive index of 2.219, and the birefringence is 0.100.", "Born charges in e, as means over directions, with their range over an element's sites: Mg +2.25 to +2.68, Ga +2.51 to +2.63, S −1.95 to −1.83.", "Static permittivity, with the ions free and the cell held: 10.1 along b, and from 9.28 to 9.81 in the plane of a and c, with a mean of 9.73. Of the 4.80 that the ions add to the mean, 0.39 comes from the vibration at 242 cm⁻¹ (kinetic energy 61% S and 33% Mg). The lowest vibration that adds 0.1 or more is at 88 cm⁻¹ (64% S, 22% Ga and 14% Mg), and adds 0.21. The polar vibrations' mean frequency, weighted by what each adds and taken over inverse squares, is 182 cm⁻¹. That leaves out those under 88 cm⁻¹, which together add only 0.07.", "Optical vibrations at Γ, without the longitudinal shift, run from 57 to 436 cm⁻¹, and number 123. The lowest one's kinetic energy is 70% Ga and 30% S, and the highest one's 77% S and 23% Ga. With the field that a long polar wave brings, the polar vibrations reach 429 cm⁻¹ at most, so the highest frequency is still the 436 of one that isn't polar."]}, "run_times": {"this_calculation": ["Our DFT code, B3LYP DFPT Γ-point phonons with their ground state (42 atoms, 6 k-points): 5.2 h on 32 vCPUs (Intel Xeon).", "Our DFT code, r²SCAN DFPT Γ-point phonons with their ground state, 2 runs (42 atoms): 88 s (6 k-points) and 2.6 min (16 k-points) on 16 vCPUs (AMD EPYC).", "Our DFT code, B3LYP single point (42 atoms, 6 k-points): 38 s on 16 vCPUs (AMD EPYC).", "Our DFT code, B3LYP DFPT permittivity and Born charges with their ground state (42 atoms, 6 k-points): 18 min on 32 vCPUs (AMD EPYC).", "Our DFT code, r²SCAN DFPT permittivity and Born charges with their ground state (42 atoms, 6 k-points): 2.4 min on 16 vCPUs (AMD EPYC).", "Our DFT code, r²SCAN DFPT permittivity and Born charges with their ground state (42 atoms, 16 k-points, further k-points of its own for the field's response): 2.0 min on 16 vCPUs (AMD EPYC).", "Together these used 179 vCPU-hours."]}}